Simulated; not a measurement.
{"formula": "RbAlTi2O6", "space_group": "C2/c", "property": "spin–orbit splittings at the band edges", "method": {"name": "r²SCAN with spin–orbit coupling", "program": "dft", "known_error": "In our tests on 11 semiconductors with no atom heavier than tellurium, r²SCAN's split-off energies were typically 5% under the measured ones (in Carrier and Wei, arXiv:cond-mat/0403409), while its gaps are usually too narrow, and its spin splittings have had only one test against measurement (Sakano et al., arXiv:1205.3005)."}, "notes": ["The bands, and so the gap, were made self-consistent with spin–orbit coupling, with no atom moved.", "The crystal has an inversion, which with time reversal keeps every level twofold, so no band's spins are split.", "Coordinates of k are in the reciprocal axes of the conventional cell.", "The remaining notes are on the crystal's structure and ground state.", "In a wide-gap oxide of Ti, V, Nb, Ta, Mo or W, the gap in r²SCAN is typically 0 to 15% below the measured edge of absorption, by our tests."], "values": {"r²SCAN_gap_without_the_coupling_eV": 3.69, "r²SCAN_gap_with_the_coupling_eV": 3.69, "valence_top_at": "near k = (0.08, 1, 0.21)", "conduction_bottom_at": "zone-boundary point k = (0, 1, 0)", "valence_spin_splitting_meV": 0, "valence_spin_splitting_coefficient_α_eV_Å": 0, "conduction_spin_splitting_meV": 0, "conduction_spin_splitting_coefficient_α_eV_Å": 0}, "structure": {"cell": {"a": 9.03, "b": 11.839, "c": 6.163, "beta": 111.06}, "sites": [["Rb", "4e", 0, 0.1015, 0.25], ["Al", "4e", 0, 0.7917, 0.25], ["Ti", "8f", 0.1408, 0.419, 0.1451], ["O", "8f", 0.06, 0.2885, 0.0047], ["O", "8f", 0.1244, 0.4659, 0.4362], ["O", "8f", 0.1503, 0.1135, 0.7468]], "relaxed_in": "r²SCAN", "starting_structure": "a calculated one from the Alexandria database"}, "ground_state": {"method": "r²SCAN", "program": "dft", "energy_above_hull_meV_per_atom": 65, "magnetic_order": "none"}, "notes_on_the_results": {"notes": ["Without the coupling, neither edge is a threefold level that lies clear of the other bands, so no split-off energy is given."]}, "run_times": {"this_property": ["r²SCAN+SOC single point with band energies (20 atoms, 36 k-points, with a search for the band edges over many further k-points): 16 s on 16 vCPUs (Intel Xeon)."]}}